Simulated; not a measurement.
{"formula": "Yb2(C3H2O6)3·6H2O", "space_group": "R32", "property": "relaxed structure and formation energy", "method": {"name": "r²SCAN+rVV10", "program": "dft", "known_error": "On molecular and organic crystals with hydrogen in our tests, none with a Hubbard U, it put 14 formation energies 0.1 eV per atom below their measured enthalpies, and made volumes 5% too small, on average. Its competing phases and elements may have used any of our builds. Put on one zero, their energies agreed within 0.13 meV per atom in nine of ten, but about one magnetic run in fifty ended in another state."}, "notes": ["The values with spin–orbit coupling rest on a further run, with no atom moved and the spins started along c. All the others leave it out.", "The hull is built from a list of measured and predicted phases of these elements, in the same method. Most of those were relaxed by a learned potential and then loosely by DFT, which in a few left the potential's cell as it was.", "The formation energy leaves out zero-point energy, which matters with so much hydrogen.", "A label such as H1 counts that element's sites, in the structure's order.", "The formation energy is relative to fcc Yb, H₂ molecules, graphite and O₂ molecules.", "Our list of phases has no other structure of this formula, so none was compared.", "r²SCAN binds trivalent Yb too weakly, by about 0.6 eV for each Yb atom beyond its usual error, and divalent YbCl₂ by 0.4, in our tests against measurement. It also puts Yb's filled 4f levels too high, which narrows the gap of a compound of divalent Yb or closes it.", "Beside the open 4f shell of trivalent Ce, Eu or Yb, the gap in r²SCAN+rVV10 usually opens at the 4f levels, and was 4 to 8 times too narrow in our tests on five oxides.", "r²SCAN+rVV10 can choose the wrong magnetic order, or give one to a crystal that really has none."], "caution": "Some of these results are doubtful; see the notes after them.", "structure": {"cell": {"a": 9.512, "c": 20.134}, "sites": [["Yb", "6c", 0, 0, 0.2339], ["H", "18f", 0.0308, 0.1937, 0.6437], ["H", "18f", 0.0839, 0.241, 0.8674], ["H", "18f", 0.0712, 0.5109, 0.7945], ["C", "9d", 0.534, 0, 0], ["C", "18f", 0.0201, 0.6419, 0.0613], ["O", "18f", 0.0161, 0.1809, 0.1551], ["O", "18f", 0.0397, 0.7722, 0.7616], ["O", "18f", 0.0517, 0.1961, 0.3195], ["O", "18f", 0.0581, 0.5688, 0.2618]], "relaxed_in": "r²SCAN+rVV10", "before_relaxation": {"source": "a measured one from the Crystallography Open Database", "space_group": "R32", "cell": {"a": 9.555, "c": 20.401}, "sites": [["Yb", "6c", 0, 0, 0.2353], ["H", "18f", 0.022, 0.208, 0.6501], ["H", "18f", 0.071, 0.233, 0.8739], ["H", "18f", 0.0773, 0.5167, 0.8026], ["C", "9d", 0.5347, 0, 0], ["C", "18f", 0.0191, 0.6414, 0.0605], ["O", "18f", 0.0165, 0.18, 0.1556], ["O", "18f", 0.0383, 0.7736, 0.7609], ["O", "18f", 0.0526, 0.196, 0.3205], ["O", "18f", 0.055, 0.5691, 0.2632]]}}, "values": {"formation_energy_eV_per_atom": -1.318, "energy_above_hull_meV_per_atom": 62, "cohesive_energy_eV_per_atom": 4.79, "band_gap_eV": 0.6, "gap_is_direct": false, "least_direct_gap_eV": 0.62, "density_g_per_cm3": 2.7, "volume_Å3_per_atom": 9.92, "magnetic_order": "ferromagnetic", "kind_of_order_is_decided_in_this_method": false, "net_moment_μB_per_formula_unit": 2.0, "formation_energy_with_spin_orbit_eV_per_atom": -1.322, "band_gap_with_spin_orbit_eV": 0.68, "dimensions_of_bonding": 2, "is_polar": false, "nearest_neighbours_Å": {"H–O": 0.97, "C–O": 1.25, "Yb–O": 2.29}, "neighbours": {"Yb": "9 O (3 at 2.29, 3 at 2.38 and 3 at 2.40 Å) [YbO₉ tricapped trigonal prism]", "H1 and H3": "1 O at 0.99 to 1.01 Å, facing 1 O at 1.56 to 1.67 Å (O–H···O 170 to 171°)", "H2": "1 O at 0.97 Å, facing 1 O at 1.95 Å (O–H···O 175°)", "C1": "2 O at 1.39 Å (113° apart) and 2 C at 1.55 Å", "C2": "2 O at 1.25 Å (125° apart) and 1 C at 1.55 Å", "O1": "2 H at 0.97 and 0.99 Å (107° apart) and 1 Yb at 2.29 Å", "O2": "1 C at 1.25 Å and 1 Yb at 2.38 Å", "O3": "1 H at 1.01 Å, 1 C at 1.39 Å and 1 Yb at 2.40 Å", "O4": "1 C at 1.25 Å"}, "lowest_mixture_of_other_formulas": [{"formula": "H2O", "space_group": "R-3", "share_of_atoms": 0.453, "formation_energy_eV_per_atom": -1.067, "structure_is_from": "the Materials Project"}, {"formula": "Yb(CO3)(OH)", "space_group": "P2_12_12_1", "share_of_atoms": 0.264, "formation_energy_eV_per_atom": -2.209, "structure_is_by_analogy": true}, {"formula": "CO2", "space_group": "Pa-3", "share_of_atoms": 0.226, "formation_energy_eV_per_atom": -1.384, "structure_is_from": "the Materials Project"}, {"formula": "C", "share_of_atoms": 0.057}], "energy_above_that_mixture_meV_per_atom": 62}, "measured": ["Measured at 203 K: a = 9.555 Å and c = 20.401 Å (CrystEngComm, 2012; COD 7207592). The relaxed volume is 2.2% smaller. In the measured cell, the relaxed fractional coordinates put every atom but H within 0.05 Å of its measured place, and every H within 0.24 Å. A measured place of H is often rough, above all where it was found with X-rays, which hardly see H and put it too near the atom that it is bonded to."], "notes_on_the_results": {"notes": ["DFT reaches this structure both by itself and after a learned potential has taken the relaxation's first steps. No distortion of lower symmetry was looked for, except any that an order of spins or orbitals brings, so the crystal may be unstable against one.", "The strongest bonds, judged by their lengths, form layers, and the shortest contact between those is H–O at 1.67 Å. Between atoms other than H it is O–O at 2.65 Å.", "The magnetic order is undecided, since the lowest states are too close to rank with confidence.", "A distortion to a lower symmetry shifts atoms by up to 0.02 Å, which is averaged out in the structure that is given. Before that averaging, Yb has 9 O at 2.28 to 2.41 Å.", "The band gap is indirect, from the zone-boundary point k = (0, 0, 1.5) to the zone-boundary point k = (0, 0.5, 1). Both edges of the gap belong to the minority spin. The least direct gap within one spin lies at the zone-boundary point k = (0, 0, 1.5). Here k is in the reciprocal axes of the conventional cell."]}, "run_times": {"relaxation_and_ground_state": ["The learned potential PET-MAD, first guess at the structure, which DFT may not use (53 atoms): 17 s on 4 vCPUs (Intel Xeon).", "r²SCAN+rVV10 single point, 14 runs: from 32 s (53 atoms, 50 k-points, light settings) to 8.1 min (106 atoms, 32 k-points, spin-polarised, light settings) on 16 vCPUs (AMD EPYC), summing to 38 min.", "r²SCAN+rVV10 relaxation, 10 runs (spin-polarised): from 1.7 min (53 atoms, 3×3×3 k-mesh, 2 steps) to 44 min (106 atoms, 24 k-points, 13 steps) on 16 vCPUs (AMD EPYC), summing to 3.0 h.", "r²SCAN+rVV10 relaxation (106 atoms, 48 k-points, spin-polarised, 8 steps): 74 min on 32 vCPUs (AMD EPYC).", "r²SCAN+rVV10 relaxation, with its SCF unconverged (106 atoms, 48 k-points, spin-polarised): 35 min on 16 vCPUs (AMD EPYC).", "r²SCAN+rVV10 single point, 2 runs (spin-polarised): 52 s (53 atoms, 80 k-points) and 67 s (106 atoms, 32 k-points, light settings) on 16 vCPUs (AMD EPYC).", "r²SCAN+rVV10 relaxation, 2 runs (106 atoms, spin-polarised): 3.0 min (48 k-points, 2 steps) and 4.6 min (24 k-points, 7 steps) on 16 vCPUs (AMD EPYC).", "r²SCAN+rVV10 single point with band energies, 4 runs (53 atoms, spin-polarised): from 35 s (24 k-points, bands at 13 k-points) to 2.0 min (80 k-points, bands at 97 k-points) on 16 vCPUs (AMD EPYC), summing to 5.7 min.", "r²SCAN+rVV10+SOC single point with band energies (53 atoms, 24 k-points, bands at 13 k-points): 1.9 min on 16 vCPUs (AMD EPYC).", "Together these used 112 vCPU-hours."]}}